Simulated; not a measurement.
{"formula": "LaMnInS3", "space_group": "P2_1/m", "property": "relaxed structure and formation energy", "method": {"name": "r²SCAN+rVV10", "program": "dft"}, "notes": ["The hull is built from a list of measured and predicted phases of these elements, in the same method. Most of those were relaxed by a learned potential and then loosely by DFT, which in a few left the potential's cell as it was.", "In our tests the cohesive energies of 22 transition metals missed by 0.4 eV per atom on average, and a compound carries its elements' errors in proportion.", "A label such as S1 counts that element's sites, in the structure's order.", "Our list of phases has no other structure of this formula, so none was compared.", "A non-collinear magnetic order, of which none was calculated, may be lower.", "Without a U, the gap in r²SCAN+rVV10 of a compound with moments on an open d shell can be several times too narrow.", "r²SCAN+rVV10 can choose the wrong magnetic order, or give one to a crystal that really has none."], "values": {"formation_energy_eV_per_atom": -1.478, "energy_above_hull_meV_per_atom": 66, "cohesive_energy_eV_per_atom": 4.74, "band_gap_eV": 1.72, "gap_is_direct": false, "least_direct_gap_eV": 1.86, "density_g_per_cm3": 4.54, "volume_Å3_per_atom": 24.68, "magnetic_order": "antiferromagnetic", "kind_of_order_is_decided_in_this_method": true, "net_moment_μB_per_formula_unit": 0.0, "dimensions_of_bonding": 3, "is_polar": false, "nearest_neighbours_Å": {"Mn–S": 2.36, "In–S": 2.89, "La–S": 2.9}, "neighbours": {"La": "7 S (4 at 2.90, 2 at 2.95 and 1 at 3.08 Å)", "Mn": "4 S (2 at 2.36 and 2 at 2.42 Å) and 2 Mn at 3.01 Å [MnS₄ tetrahedron, angles 102 to 131°]", "In": "3 S (1 at 2.89 and 2 at 2.92 Å) and 2 In at 3.67 Å [InS₃, with angles of 77 and 90°]", "S1": "1 Mn at 2.36 Å and 3 La at 2.90 Å", "S2": "3 Mn (1 at 2.36 and 2 at 2.42 Å), 1 In at 2.89 Å and 1 La at 3.08 Å", "S3": "3 La (1 at 2.90 and 2 at 2.95 Å) and 2 In at 2.92 Å"}, "shortest_distances_of_other_pairs_Å": {"La–Mn": 3.76, "La–In": 3.92, "Mn–In": 3.96}, "lowest_mixture_of_other_formulas": [{"formula": "La3InS6", "space_group": "P2_12_12", "share_of_atoms": 0.556, "formation_energy_eV_per_atom": -2.116, "structure_is_from": "the Materials Project"}, {"formula": "MnS", "space_group": "F-43m", "share_of_atoms": 0.333, "formation_energy_eV_per_atom": -1.103, "structure_is_from": "the Materials Project"}, {"formula": "In", "share_of_atoms": 0.111}], "energy_above_that_mixture_meV_per_atom": 66}, "structure": {"cell": {"a": 7.469, "b": 4.126, "c": 9.74, "beta": 99.37}, "sites": [["La", "2e", 0.2326, 0.25, 0.4197], ["Mn", "2e", 0.983, 0.25, 0.8862], ["In", "2e", 0.5755, 0.25, 0.1546], ["S", "2e", 0.039, 0.25, 0.655], ["S", "2e", 0.1834, 0.25, 0.0997], ["S", "2e", 0.5202, 0.25, 0.6581]], "relaxed_in": "r²SCAN+rVV10", "before_relaxation": {"source": "a calculated one from the Open Quantum Materials Database", "space_group": "P2_1/m", "cell": {"a": 7.353, "b": 4.23, "c": 9.76, "beta": 98.75}, "sites": [["La", "2e", 0.238, 0.25, 0.4157], ["Mn", "2e", 0.9612, 0.25, 0.8786], ["In", "2e", 0.6147, 0.25, 0.164], ["S", "2e", 0.0338, 0.25, 0.6522], ["S", "2e", 0.1926, 0.25, 0.09], ["S", "2e", 0.5194, 0.25, 0.656]]}}, "notes_on_the_results": {"notes": ["DFT reaches this structure both by itself and after a learned potential has taken the relaxation's first steps. No distortion of lower symmetry was looked for, except any that an order of spins or orbitals brings, so the crystal may be unstable against one.", "Through its 7 S, La shares a face with 1 In, edges with 6 La and 2 Mn, and corners with 2 Mn and 4 In. Through its 4 S, Mn shares edges with 2 La and 2 Mn, and corners with 2 La, 2 Mn (Mn–S–Mn 117°) and 3 In. Through its 3 S, In shares a face with 1 La, and corners with 4 La, 3 Mn and 2 In (In–S–In 90°).", "The formation energy is relative to double hcp La, antiferromagnetic δ-Mn (lower in r²SCAN+rVV10 than its usual form), fcc In and orthorhombic S₈.", "The MnS in the mixture lies 13 meV per atom below its usual form, which is in space group Fm-3m (COD 9008675).", "The band gap is indirect, from the zone-boundary point k = (0, 0, 0.5) to the zone-boundary point k = (0, 0.5, 0). The least direct gap lies at a point near k = (0, 0.28, 0.5). Here k is in the reciprocal axes of the conventional cell."], "on_the_method": {"known_error": "On compounds with a large volume per atom in our tests, it missed measured formation enthalpies by 0.06 eV per atom and volumes by 1.7% on average. Its competing phases and elements may have used any of our builds. Put on one zero, their energies agreed within 0.13 meV per atom in nine of ten, but about one magnetic run in fifty ended in another state."}}, "run_times": {"relaxation_and_ground_state": ["The learned potential PET-OMat, first guess at the structure, which DFT may not use (12 atoms): 8 s on 4 vCPUs (Intel Xeon).", "r²SCAN+rVV10 single point, 8 runs (12 atoms, spin-polarised): from 9 s (30 k-points, light settings) to 20 s (36 k-points) on 4 vCPUs (AMD EPYC), summing to 1.8 min.", "r²SCAN+rVV10 single point, 10 runs (spin-polarised): from 7 s (24 atoms, 15 k-points, light settings) to 13 s (12 atoms, 120 k-points) on 16 vCPUs (AMD EPYC), summing to 84 s.", "r²SCAN+rVV10 relaxation, 3 runs (12 atoms, spin-polarised): from 8 s (30 k-points, 6 steps) to 18 s (30 k-points, 7 steps) on 16 vCPUs (AMD EPYC), summing to 38 s.", "r²SCAN+rVV10 single point with band energies, 3 runs (12 atoms, 120 k-points, spin-polarised): from 21 s (bands at 34 k-points) to 35 s (bands at 92 k-points) on 16 vCPUs (AMD EPYC), summing to 79 s.", "Together these used 61 vCPU-minutes."]}}